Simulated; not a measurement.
{"formula": "MnNi3Ga", "space_group": "C2/c", "property": "magnetic ground state among collinear orders", "method": {"name": "r²SCAN", "program": "dft", "known_error": "On metals of V to Ni other than oxides and halides in our tests, it told rightly whether a magnet has a net moment or is an antiferromagnet in 82 of 96, made strong magnets' net moments 14% too large on average, and gave moments to 13 of 22 that have no magnetic order. Its competing phases and elements may have used any of our builds. Put on one zero, their energies agreed within 0.13 meV per atom in nine of ten, but about one magnetic run in fifty ended in another state."}, "notes": ["The moments are spins alone, and a site's is that within a sphere whose radius is about 0.4 of its atom's shortest bond.", "A label such as Ni1 counts that element's sites, in the structure's order.", "Plain r²SCAN's moments in the antiferromagnetic metals that we tested were about right where the measured ones are large, but 1 to 2 μB too high where those are about 2 μB or less. Plain r²SCAN also gives moments, small or large, to many metals that have no magnetic order."], "caution": "Some of these results are doubtful; see the notes after them.", "structure": {"cell": {"a": 4.242, "b": 13.205, "c": 4.238, "beta": 102.11}, "sites": [["Mn", "4e", 0, 0.1473, 0.25], ["Ni", "4e", 0, 0.55, 0.25], ["Ni", "4e", 0, 0.7498, 0.25], ["Ni", "4e", 0, 0.9502, 0.25], ["Ga", "4e", 0, 0.3547, 0.25]], "relaxed_in": "r²SCAN", "starting_structure": "a calculated one from the Alexandria database"}, "values": {"magnetic_order": "antiferromagnetic", "kind_of_order_is_decided_in_this_method": true, "net_moment_μB_per_formula_unit": 0.0, "site_moments_μB": {"Mn": [3.51, -3.51], "Ni1": [0.29, -0.29], "Ni2": [0.5, -0.5], "Ni3": [0.39, -0.39], "Ga": [0.04, -0.04]}, "list_of_orders": [{"order": "the ground state's order (spins opposed in none of the Mn–Mn pairs at 3.81 Å, none at 4.22 Å and all at 4.46 Å)", "energy_meV_per_magnetic_atom": -4.8}, {"order": "parallel spins", "energy_meV_per_magnetic_atom": 0}, {"order": "spins opposed in none of the Mn–Mn pairs at 3.81 Å, all at 4.22 Å and half at 4.46 Å", "energy_meV_per_magnetic_atom": 26}, {"order": "spins opposed in half of the Mn–Mn pairs at 3.81 Å, half at 4.22 Å and half at 4.46 Å", "energy_meV_per_magnetic_atom": 32}, {"order": "spins opposed in all of the Mn–Mn pairs at 3.81 Å, none at 4.22 Å and none at 4.46 Å", "energy_meV_per_magnetic_atom": 45}]}, "ground_state": {"method": "r²SCAN", "program": "dft", "energy_above_hull_meV_per_atom": 51}, "notes_on_the_results": {"notes": ["By their coarse meshes of k-points, the list's energies can be several meV off.", "Spins are parallel out to 4.27 Å, and opposed in all of the Mn–Mn pairs at 4.43 Å and in none of the Mn–Ni2 pairs at 4.53 Å. That leaves out the Ni atoms with smaller moments. The spins form (010) layers 1.4 to 3.9 Å apart, three up and three down.", "This is the lowest state found from 11 collinear starts. The list's distances and energies, per magnetic atom, are from rougher runs with fewer k-points, on the structure relaxed from parallel spins. With the two compared states relaxed and with the full k-points, this state lies 7.4 meV per magnetic atom below parallel spins. The list leaves out further states, from +34 up. The atoms that count as magnetic here are all of the Mn and 1/3 of the Ni."]}}